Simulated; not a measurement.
{"material": "amorphous SiO₂/largely crystalline HfO₂ with an oxide layer of 75% Pr and 25% P", "family": "dipole layers between amorphous silica and largely crystalline hafnia", "design": {"dopant": "Pr", "codopant": "P", "share": 25}, "added_cations_1e14_per_cm2": {"P": 1.81, "Pr": 5.44}, "method": "Learned potentials made this structure. NEP89 quenched the two films, and PET-MAD relaxed them, and then, with every mass set to 25 u, melted the middle of the stack at 5000 K, held it at 3200 K for 4.5 ps, cooled it to 1400 K in 9 ps and then to 100 K, and relaxed it. r²SCAN in our DFT code at 500 eV (PAW, Γ point, dipole correction) then relaxed it for up to 12 steps, towards 0.12 eV/Å. Atoms tagged 0 stayed where the potentials put them, and those tagged 2 moved as one body. The undoped stacks' and crystalline oxides' values were calculated beforehand in our DFT code, with the same PAW files. A threshold shift is the vacuum step of a blank, which is the same stack with a layer of HfO₂, less this stack's. The learned potential is poor for open 4f shells, so it melted La in place of Pr, and only the DFT relaxation tells the two apart. There Pr is trivalent, with its 4f electrons held in the core, so their levels are left out of the gap. In trials with P alone, no chain of bonds joined the silica to the hafnia in 3 of 16 cells. The shift of such a cell is that of two separate faces with the oxide between them, and not of a bonded gate stack.", "check_against_measurements": "This method missed its check: for six elements, differences between mean shifts were 0.32 V off, where 0.25 was allowed and predicting no change gives 0.44. That supports a large change's direction, and not its size. The other quantities are unchecked. No measured shift was compared for P. No measured shift was compared for Pr.", "limits": "There is no silicon channel, gate metal or fixed charge, and the layer was put at the interface by hand. The potentials have no explicit long-range electrostatics. PET-MAD's energies favour large dipoles more than r²SCAN's do, so it probably exaggerates differences between layers. The slab's free faces can set its gap. The melt's height is fixed by an assumed volume for each oxide, which the added thickness mostly repeats.", "note": "This is one small glass. Its step scatters from glass to glass by 0.6 to 1.2 V, depending on the layer, so only the mean of many is a prediction. A state's shares are as our DFT code divides it among the atoms, and another division would give other shares.", "caution": "Some of these results are doubtful; see the notes after them.", "zero_of_the_shifts": "The blank only adds HfO₂ to HfO₂, which should shift nothing, yet its vacuum step lies 0.26 ± 0.05 V from that of the stack with no layer, for an unknown cause. So the zero of these shifts is unsure by about that much, and those from the blank were mostly more negative than the measured ones.", "threshold_shift_of_all_cells_V": {"mean": -0.484, "standard_error": 0.085, "cells": 127, "mean_from_the_stack_with_no_layer": -0.223}, "r2SCAN": {"vacuum_step_hafnia_less_silica_eV": -1.567, "slab_gap_eV": 3.259, "highest_filled_state_shares": {"O": 0.96, "Si": 0.0, "Hf": 0.01, "Pr": 0.02, "P": 0.02}, "lowest_empty_state_shares": {"O": 0.4, "Si": 0.0, "Hf": 0.6, "Pr": 0.0, "P": 0.0}, "threshold_shift_V": 0.277, "largest_force_left_eV_per_angstrom": 0.062, "dopants": {"P": {"effective_coordination_number": 3.89, "oxygen_bond_angstrom": 1.539, "share_of_its_oxygens_on_Si": 0.25, "share_of_its_oxygens_on_Hf": 0.12}, "Pr": {"effective_coordination_number": 5.19, "oxygen_bond_angstrom": 2.411, "share_of_its_oxygens_on_Si": 0.33, "share_of_its_oxygens_on_Hf": 0.33}}, "Si_O_Si_bridges": 43, "oxygens_on_one_Si": 10, "O_O_bonds": 0}, "structure_from_the_learned_potentials": {"cell_angstrom": [10.5, 10.5, 30.0], "elements": "O Si O Si O O O Si Si Si Si O O O O O O O Si O O O O O O O O Si Si O O O Si Si Si Si O O O O O Si O Si Si O O Si O O O Si Si Si O O Si O O O O O O O O O O Si Si O O Si O O O Hf Hf O O O O Hf Hf O O Hf O O O Hf Hf O Hf O O O O O O Hf Hf Hf O Hf Hf O O O O O O O O O Hf Hf Hf O O O O Hf Hf O O O Hf O O Hf O Hf Hf O Hf O O O O Hf O O O O O Pr O O Pr Pr Pr O P Pr O O P O O O O O O O O Pr", "tags": "0001110010001000011100110010001011000011000011100001111111001111101111101221112211222212211111211122221112111111111222212222221111212121221222221111111111111111111111", "positions_angstrom": [[5.39, 8.342, 5.899], [2.246, 3.444, 5.983], [2.34, 6.485, 7.967], [3.52, 9.052, 10.925], [8.954, 5.393, 10.649], [5.853, 6.626, 12.896], [1.194, 2.421, 5.265], [0.856, 8.887, 6.481], [7.543, 5.639, 9.752], [4.861, 2.137, 6.597], [2.404, 6.354, 6.338], [0.125, 1.775, 7.59], [9.879, 9.855, 10.403], [1.341, 10.381, 6.044], [5.27, 7.155, 8.214], [6.27, 3.005, 6.609], [5.158, 4.375, 8.458], [3.103, 3.75, 9.806], [2.123, 1.141, 10.971], [1.562, 9.267, 19.395], [3.773, 2.955, 5.69], [7.704, 4.504, 8.493], [9.27, 2.585, 14.126], [3.725, 5.136, 11.886], [3.962, 6.274, 5.969], [1.108, 8.76, 8.079], [2.387, 8.099, 10.219], [6.443, 4.4, 7.462], [5.823, 9.786, 6.512], [7.312, 9.922, 5.924], [7.337, 0.625, 14.481], [1.628, 7.661, 5.743], [5.379, 5.319, 12.128], [5.802, 2.389, 12.151], [0.986, 2.712, 8.57], [5.941, 8.342, 9.07], [6.418, 5.698, 6.47], [5.719, 9.681, 8.141], [3.27, 0.135, 10.454], [10.247, 8.449, 12.682], [4.353, 1.982, 8.148], [0.433, 1.247, 6.087], [5.031, 0.62, 6.039], [8.786, 10.09, 6.476], [10.288, 9.866, 12.03], [4.946, 8.49, 10.372], [3.586, 9.114, 12.516], [1.553, 7.498, 8.98], [9.752, 8.802, 6.213], [9.444, 0.815, 5.624], [1.853, 4.984, 5.648], [2.631, 4.084, 11.325], [0.031, 5.166, 10.204], [4.381, 5.582, 17.465], [1.21, 0.249, 12.002], [2.556, 2.487, 11.872], [8.274, 1.443, 13.474], [5.354, 2.568, 10.555], [0.121, 3.906, 9.217], [8.699, 10.322, 8.092], [7.155, 9.519, 10.182], [6.316, 5.273, 10.745], [5.657, 3.869, 12.83], [0.334, 6.616, 9.556], [1.311, 1.664, 9.725], [2.088, 3.343, 7.582], [1.144, 4.79, 11.36], [8.546, 9.815, 9.58], [4.526, 3.139, 9.288], [7.408, 2.068, 12.235], [4.976, 1.211, 12.865], [5.295, 6.881, 6.613], [7.766, 8.362, 14.152], [7.822, 0.481, 24.731], [7.494, 9.231, 22.917], [4.806, 5.985, 20.636], [2.993, 8.929, 16.4], [1.017, 7.365, 21.043], [10.263, 0.486, 24.68], [4.965, 9.238, 22.721], [0.833, 2.198, 18.909], [1.946, 4.002, 19.144], [1.132, 3.981, 23.206], [2.571, 3.98, 24.733], [5.012, 7.486, 24.679], [8.968, 5.732, 24.306], [8.34, 2.73, 20.079], [7.822, 3.981, 24.735], [2.245, 2.231, 22.918], [10.069, 2.059, 20.506], [0.035, 9.234, 20.688], [3.063, 0.101, 17.492], [7.073, 3.941, 19.2], [3.893, 0.221, 20.299], [2.572, 0.48, 24.732], [6.262, 0.471, 21.135], [6.221, 9.268, 18.8], [8.102, 10.42, 17.112], [7.494, 2.233, 22.919], [3.716, 5.731, 24.307], [3.717, 9.23, 24.306], [6.382, 3.983, 23.208], [8.885, 7.873, 17.346], [9.973, 5.953, 20.542], [8.185, 9.182, 18.603], [2.244, 9.231, 22.918], [2.952, 5.438, 20.146], [6.188, 7.436, 21.12], [1.008, 0.595, 21.111], [0.538, 3.979, 20.895], [9.313, 0.056, 19.798], [5.872, 4.024, 20.969], [4.637, 9.723, 15.323], [8.461, 5.364, 19.483], [5.026, 1.989, 20.537], [1.131, 0.482, 23.207], [8.968, 2.232, 24.308], [10.263, 3.987, 24.676], [10.217, 2.238, 22.722], [9.158, 7.876, 20.149], [7.823, 7.481, 24.732], [1.132, 7.482, 23.204], [8.967, 9.231, 24.307], [2.572, 7.48, 24.73], [10.216, 9.241, 22.721], [10.215, 5.74, 22.721], [5.276, 9.214, 20.523], [3.196, 2.573, 19.83], [0.674, 5.749, 18.881], [2.149, 7.296, 19.036], [2.244, 5.73, 22.918], [2.282, 0.682, 19.21], [6.381, 7.482, 23.206], [1.479, 7.889, 17.27], [6.381, 0.481, 23.206], [3.844, 7.113, 17.481], [7.494, 5.731, 22.92], [10.263, 7.486, 24.677], [3.853, 7.795, 20.127], [3.717, 2.23, 24.308], [4.967, 2.237, 22.724], [5.012, 3.986, 24.679], [5.013, 0.483, 24.678], [4.965, 5.74, 22.723], [5.888, 2.276, 18.792], [6.164, 0.781, 16.576], [5.407, 5.393, 18.767], [7.521, 5.028, 14.95], [8.537, 6.518, 13.273], [9.656, 9.141, 15.383], [9.552, 5.675, 16.819], [6.024, 2.962, 15.564], [6.568, 4.326, 15.881], [5.894, 9.211, 13.289], [10.356, 3.506, 16.186], [1.802, 9.505, 15.014], [10.485, 2.356, 15.193], [1.321, 2.418, 14.444], [10.285, 0.966, 15.76], [5.338, 5.29, 16.167], [3.107, 4.582, 17.591], [9.262, 0.357, 12.77], [7.401, 4.223, 17.209], [9.922, 6.746, 14.975], [7.386, 7.236, 9.332], [2.885, 0.711, 13.984]]}, "structure_after_r2SCAN": {"cell_angstrom": [10.5, 10.5, 30.0], "elements": "O Si O Si O O O Si Si Si Si O O O O O O O Si O O O O O O O O Si Si O O O Si Si Si Si O O O O O Si O Si Si O O Si O O O Si Si Si O O Si O O O O O O O O O O Si Si O O Si O O O Hf Hf O O O O Hf Hf O O Hf O O O Hf Hf O Hf O O O O O O Hf Hf Hf O Hf Hf O O O O O O O O O Hf Hf Hf O O O O Hf Hf O O O Hf O O Hf O Hf Hf O Hf O O O O Hf O O O O O Pr O O Pr Pr Pr O P Pr O O P O O O O O O O O Pr", "tags": "0001110010001000011100110010001011000011000011100001111111001111101111101221112211222212211111211122221112111111111222212222221111212121221222221111111111111111111111", "positions_angstrom": [[5.39, 8.342, 5.899], [2.246, 3.444, 5.983], [2.34, 6.485, 7.967], [3.529, 9.025, 10.922], [8.971, 5.371, 10.671], [5.91, 6.523, 12.921], [1.194, 2.421, 5.265], [0.856, 8.887, 6.481], [7.551, 5.616, 9.765], [4.861, 2.137, 6.597], [2.404, 6.354, 6.338], [0.125, 1.775, 7.59], [9.859, 9.908, 10.415], [1.341, 10.381, 6.044], [5.27, 7.155, 8.214], [6.27, 3.005, 6.609], [5.158, 4.375, 8.458], [3.152, 3.701, 9.848], [2.106, 1.105, 10.972], [1.667, 8.942, 19.357], [3.773, 2.955, 5.69], [7.704, 4.504, 8.493], [9.288, 2.351, 14.239], [3.775, 5.025, 11.964], [3.962, 6.274, 5.969], [1.108, 8.76, 8.079], [2.398, 8.082, 10.212], [6.443, 4.4, 7.462], [5.823, 9.786, 6.512], [7.312, 9.922, 5.924], [7.284, 0.432, 14.455], [1.628, 7.661, 5.743], [5.432, 5.212, 12.156], [5.882, 2.267, 12.126], [0.986, 2.712, 8.57], [5.941, 8.342, 9.07], [6.418, 5.698, 6.47], [5.719, 9.681, 8.141], [3.266, 0.106, 10.466], [10.294, 8.264, 12.52], [4.353, 1.982, 8.148], [0.433, 1.247, 6.087], [5.031, 0.62, 6.039], [8.786, 10.09, 6.476], [10.313, 9.745, 12.02], [4.958, 8.474, 10.381], [3.591, 9.037, 12.513], [1.553, 7.498, 8.98], [9.752, 8.802, 6.213], [9.444, 0.815, 5.624], [1.853, 4.984, 5.648], [2.66, 4.02, 11.361], [0.056, 5.156, 10.217], [4.494, 5.288, 17.42], [1.214, 0.171, 11.996], [2.545, 2.424, 11.899], [8.293, 1.251, 13.522], [5.444, 2.507, 10.528], [0.121, 3.906, 9.217], [8.699, 10.322, 8.092], [7.157, 9.486, 10.169], [6.339, 5.211, 10.755], [5.769, 3.751, 12.813], [0.344, 6.604, 9.563], [1.314, 1.663, 9.728], [2.088, 3.343, 7.582], [1.181, 4.761, 11.357], [8.537, 9.854, 9.586], [4.571, 3.114, 9.302], [7.488, 1.901, 12.246], [5.027, 1.088, 12.803], [5.295, 6.881, 6.613], [7.865, 8.228, 14.138], [7.916, 0.14, 24.692], [7.588, 8.89, 22.878], [4.888, 5.652, 20.596], [3.049, 8.67, 16.323], [1.125, 7.035, 21.01], [10.357, 0.145, 24.641], [5.059, 8.897, 22.682], [0.947, 1.86, 18.879], [2.056, 3.665, 19.064], [1.225, 3.64, 23.167], [2.665, 3.639, 24.693], [5.106, 7.145, 24.64], [9.062, 5.391, 24.267], [8.458, 2.411, 20.025], [7.916, 3.64, 24.696], [2.338, 1.89, 22.879], [10.177, 1.727, 20.457], [0.135, 8.894, 20.64], [3.186, -0.205, 17.482], [7.191, 3.636, 19.162], [3.995, -0.098, 20.288], [2.666, 0.14, 24.693], [6.368, 0.131, 21.096], [6.284, 8.941, 18.764], [8.142, 10.13, 17.078], [7.588, 1.892, 22.88], [3.81, 5.39, 24.268], [3.811, 8.889, 24.267], [6.475, 3.642, 23.168], [9.002, 7.62, 17.324], [10.102, 5.617, 20.494], [8.257, 8.909, 18.56], [2.338, 8.89, 22.879], [3.048, 5.099, 20.084], [6.274, 7.102, 21.09], [1.111, 0.258, 21.082], [0.662, 3.65, 20.853], [9.427, -0.257, 19.753], [5.988, 3.689, 20.926], [4.678, 9.55, 15.26], [8.553, 5.052, 19.494], [5.143, 1.659, 20.487], [1.224, 0.141, 23.168], [9.062, 1.891, 24.269], [10.357, 3.646, 24.637], [10.311, 1.898, 22.683], [9.271, 7.547, 20.106], [7.916, 7.14, 24.692], [1.226, 7.141, 23.165], [9.061, 8.89, 24.268], [2.666, 7.139, 24.691], [10.31, 8.9, 22.681], [10.309, 5.399, 22.682], [5.358, 8.874, 20.484], [3.325, 2.252, 19.76], [0.771, 5.422, 18.802], [2.252, 6.98, 18.961], [2.338, 5.389, 22.878], [2.392, 0.354, 19.194], [6.475, 7.141, 23.167], [1.571, 7.606, 17.217], [6.475, 0.14, 23.166], [3.921, 6.803, 17.432], [7.588, 5.39, 22.881], [10.357, 7.146, 24.638], [3.946, 7.455, 20.088], [3.811, 1.89, 24.269], [5.06, 1.896, 22.684], [5.106, 3.645, 24.64], [5.106, 0.142, 24.639], [5.059, 5.399, 22.683], [6.015, 1.95, 18.735], [6.19, 0.541, 16.564], [5.508, 5.09, 18.73], [7.647, 4.816, 14.906], [8.611, 6.382, 13.244], [9.739, 8.902, 15.399], [9.662, 5.431, 16.759], [6.181, 2.73, 15.568], [6.711, 4.105, 15.851], [5.946, 9.069, 13.291], [10.483, 3.251, 16.263], [1.829, 9.295, 15.009], [10.535, 2.091, 15.268], [1.34, 2.119, 14.467], [10.304, 0.722, 15.857], [5.466, 5.052, 16.123], [3.25, 4.245, 17.533], [9.303, 0.14, 12.891], [7.543, 4.032, 17.184], [10.047, 6.528, 14.909], [7.371, 7.2, 9.348], [2.936, 0.492, 13.905]]}, "notes_on_the_results": {"known_limit": "Where our DFT code holds a lanthanide's 4f shell in the core, it uses pslibrary's PAW files with an added f projector. That projector was set by agreement with VASP, so a repeat in VASP isn't wholly independent. "}, "run_times": ["melt and quench of 2 cells with the learned potential PET-MAD, 64 runs (166 atoms): 2,110 to 5,185 s each on 4 vCPUs (AMD EPYC, Intel Xeon).", "r²SCAN relaxation in our DFT code, 127 runs (166 atoms): 153 to 1,042 s each on 16 vCPUs (AMD EPYC, Intel Xeon).", "HSE06 single point in our DFT code, 4 runs (166 atoms): 473 to 722 s each on 16 vCPUs (AMD EPYC)."]}